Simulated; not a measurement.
{"pair": "Li–Ti", "atomic_numbers": [3, 22], "series": ["Short-range repulsion between Li and another atom", "Short-range repulsion between Ti and another atom"], "about": "The energy of two neutral atoms as they're pushed together, over that of the separate atoms in the same method. It sets how an ion scatters and slows in plasma etching, sputtering and implantation. Each value is that of the lowest electronic state found with the nuclei at rest. A real collision can be too fast to stay in that state, and can eject electrons, and in a solid the neighbours change the last few eV.", "method": "All-electron calculations in PySCF, spin-unrestricted, with scalar relativity (spin-free X2C), Gaussian nuclei, density fitting and no spin–orbit coupling. The basis is Dyall's uncontracted all-electron triple-zeta one, to which we added even-tempered diffuse functions, and d and f functions in its gaps. It has no counterpoise correction. Of the functionals, r²SCAN is the main one, and only ωB97M-V has a term for dispersion.", "search": "At each distance r²SCAN searched the spins and the numbers of filled σ, π, δ and φ orbitals, in the like double-zeta basis, with real orbitals and the symmetry C2v. It moved one electron at a time, tried the neighbouring distances' configurations and orbitals, and tried opposite spins on the two atoms. The other methods ranked up to twelve of its configurations within 2 eV of its lowest, in that basis. Its own lowest few and each of theirs were then run in the triple-zeta basis, where each method gives its lowest. They all start from r²SCAN's orbitals, so they can miss a state that it puts higher or lacks, as where Hartree–Fock would part the two spins further, or slide into another of the same symmetry. No solution's stability was tested, so one may be a saddle point, and too high. For each free atom, up to eight within 2 eV were run in every method. A d-block atom was also run from every high-spin filling of its s and d orbitals, and of their hybrids. Under about 100 eV, Hartree–Fock then made a like search of its own for the pair, and gives the lower of its two results. MP2 and CCSD(T) weren't run on that search's states.", "correlated_methods": "CCSD(T) is unrestricted MP2 in the triple-zeta basis, plus the difference between CCSD(T) and MP2 in the double-zeta one, without its highest empty orbitals. For the pair it's the lowest over the configurations that are lowest in r²SCAN, ωB97M-V or MP2. A run with an amplitude over 0.6 has broken down, and isn't counted, for the pair or for an atom. CCSD(T) also needs the same Hartree–Fock determinant in both bases. So under 100 eV it isn't given where a jump in the difference between their MP2 correlation energies suggests otherwise, as at about 0.2% of points. MP2 and CCSD(T) correlate all 25 electrons.", "formulas": "ZBL, Kr–C and Molière aren't calculations of this pair. They're the general screened Coulomb formulas that simulators of sputtering and implantation use, with the last two on Firsov's screening length, as in SDTrimSP's manual (Mutzke et al., report IPP 2019-02).", "numerical_checks": "A sample of 89 pairs was searched again, about twice as widely. Atoms with open d shells are the hardest to search, and there is one such atom in 39 of those pairs, and two in 14. Of the sample's 1845 distances, the second search was over 0.05 eV lower at 5 (at worst by 0.08 eV, for Mg–La at 2.2 Å, or 4% of its energy of 2.11 eV), and the first at 4 (at worst by 0.12 eV, for Br–Zr at 2 Å, or 7.1% of its energy of -1.67 eV). At 24 test geometries of 12 pairs, a much finer grid, exact integrals on the same density, and dropping fewer nearly dependent functions each moved r²SCAN's repulsion by at most 0.004 eV, and at most 0.7%.", "lab_check": "This sort of pair hasn't been checked against measurements, which we have only for pairs of noble gases. Pairs of noble gases missed our check against 26 curves of 14 pairs, which were fitted to the scattering of fast beams between 1954 and 1974, and mostly come from one review (Leonas, Sov. Phys. Usp. 15, 266 (1973)). At the middles of those curves, from 0.4 to 78 eV, r²SCAN's closest approach is off by a mean 5.4% (the mark was 5%, the signed mean is +3.7% and the worst 13%), CCSD(T)'s by 5.4% and the ZBL formula's by 9.7%. In its changes between pairs, of a mean 0.61 Å, r²SCAN is off by 21% (the mark was a third), with the right sign in 219 of the 222 over 0.1 Å.", "doubts": ["CCSD(T) puts the free Ti atom's configuration that is lowest in r²SCAN 0.9 eV over another. So the two methods' curves end in unlike atoms, and r²SCAN's last few eV are less sure, as are the formulas' errors against them."], "free_atoms_in_r²SCAN": {"Li": {"spin": 1, "highest_filled_level_eV": -3.26}, "Ti": {"spin": 4, "highest_filled_level_eV": -2.77, "spin_in_other_methods": {"PBE0": 2, "ωB97M-V": 2, "Hartree–Fock": 2, "MP2": 2, "CCSD(T)": 2}}}, "energies_eV": [{"distance_Å": 0.07, "r²SCAN": 8449.0, "LDA": 8446.0, "PBE0": 8448.9, "ωB97M-V": 8450.8, "Hartree–Fock": 8454.9, "MP2": 8449.4, "CCSD(T)": 8450.6, "ZBL": 8300.0, "Kr–C": 8567.3, "Molière": 8150.4}, {"distance_Å": 0.1, "r²SCAN": 5010.1, "LDA": 5006.9, "PBE0": 5009.8, "ωB97M-V": 5011.2, "Hartree–Fock": 5015.4, "MP2": 5010.0, "CCSD(T)": 5011.2, "ZBL": 4895.1, "Kr–C": 5068.1, "Molière": 4834.8}, {"distance_Å": 0.125, "r²SCAN": 3537.8, "LDA": 3533.9, "PBE0": 3537.4, "ωB97M-V": 3538.7, "Hartree–Fock": 3543.0, "MP2": 3537.7, "CCSD(T)": 3538.7, "ZBL": 3431.6, "Kr–C": 3561.4, "Molière": 3404.4}, {"distance_Å": 0.15, "r²SCAN": 2630.9, "LDA": 2625.6, "PBE0": 2629.8, "ωB97M-V": 2630.8, "Hartree–Fock": 2636.9, "MP2": 2630.0, "CCSD(T)": 2631.1, "ZBL": 2524.0, "Kr–C": 2628.2, "Molière": 2516.0}, {"distance_Å": 0.2, "r²SCAN": 1595.3, "LDA": 1590.1, "PBE0": 1594.5, "ωB97M-V": 1595.5, "Hartree–Fock": 1601.6, "MP2": 1595.1, "CCSD(T)": 1596.1, "ZBL": 1498.0, "Kr–C": 1576.4, "Molière": 1513.7}, {"distance_Å": 0.25, "r²SCAN": 1030.0, "LDA": 1025.4, "PBE0": 1029.4, "ωB97M-V": 1030.0, "Hartree–Fock": 1035.5, "MP2": 1029.8, "CCSD(T)": 1030.6, "ZBL": 963.1, "Kr–C": 1028.7, "Molière": 994.1}, {"distance_Å": 0.3, "r²SCAN": 688.6, "LDA": 684.6, "PBE0": 688.1, "ωB97M-V": 688.5, "Hartree–Fock": 693.4, "MP2": 688.2, "CCSD(T)": 688.9, "ZBL": 652.8, "Kr–C": 709.2, "Molière": 693.4}, {"distance_Å": 0.35, "r²SCAN": 474.6, "LDA": 470.9, "PBE0": 474.1, "ωB97M-V": 474.4, "Hartree–Fock": 478.8, "MP2": 474.0, "CCSD(T)": 474.7, "ZBL": 459.8, "Kr–C": 508.1, "Molière": 505.6}, {"distance_Å": 0.4, "r²SCAN": 337.2, "LDA": 333.8, "PBE0": 336.7, "ωB97M-V": 337.0, "Hartree–Fock": 341.3, "MP2": 336.6, "CCSD(T)": 337.3, "ZBL": 333.7, "Kr–C": 374.6, "Molière": 381.1}, {"distance_Å": 0.45, "r²SCAN": 247.2, "LDA": 243.8, "PBE0": 246.7, "ωB97M-V": 246.9, "Hartree–Fock": 251.1, "MP2": 246.6, "CCSD(T)": 247.2, "ZBL": 248.0, "Kr–C": 282.4, "Molière": 294.8}, {"distance_Å": 0.5, "r²SCAN": 186.7, "LDA": 183.4, "PBE0": 186.2, "ωB97M-V": 186.5, "Hartree–Fock": 190.3, "MP2": 186.1, "CCSD(T)": 186.8, "ZBL": 188.1, "Kr–C": 216.8, "Molière": 232.6}, {"distance_Å": 0.6, "r²SCAN": 114.2, "LDA": 111.1, "PBE0": 113.6, "ωB97M-V": 113.8, "Hartree–Fock": 117.4, "MP2": 113.9, "CCSD(T)": 114.1, "ZBL": 113.4, "Kr–C": 133.3, "Molière": 151.3}, {"distance_Å": 0.7, "r²SCAN": 73.07, "LDA": 70.22, "PBE0": 72.57, "ωB97M-V": 72.8, "Hartree–Fock": 76.51, "MP2": 73.02, "CCSD(T)": 73.3, "ZBL": 71.94, "Kr–C": 85.77, "Molière": 102.5}, {"distance_Å": 0.8, "r²SCAN": 47.04, "LDA": 44.41, "PBE0": 46.57, "ωB97M-V": 46.74, "Hartree–Fock": 50.3, "MP2": 47.02, "CCSD(T)": 47.25, "ZBL": 47.37, "Kr–C": 57.15, "Molière": 71.37}, {"distance_Å": 0.9, "r²SCAN": 30.07, "LDA": 27.68, "PBE0": 29.62, "ωB97M-V": 29.73, "Hartree–Fock": 33.02, "MP2": 30.01, "CCSD(T)": 30.17, "ZBL": 32.12, "Kr–C": 39.17, "Molière": 50.66}, {"distance_Å": 1.0, "r²SCAN": 19.25, "LDA": 17.07, "PBE0": 18.84, "ωB97M-V": 18.89, "Hartree–Fock": 21.77, "MP2": 19.19, "CCSD(T)": 19.26, "ZBL": 22.29, "Kr–C": 27.47, "Molière": 36.47}, {"distance_Å": 1.1, "r²SCAN": 12.36, "LDA": 10.54, "PBE0": 12.16, "ωB97M-V": 12.18, "Hartree–Fock": 14.6, "MP2": 12.52, "CCSD(T)": 12.49, "ZBL": 15.77, "Kr–C": 19.64, "Molière": 26.55}, {"distance_Å": 1.2, "r²SCAN": 8.081, "LDA": 6.598, "PBE0": 8.084, "ωB97M-V": 8.097, "Hartree–Fock": 10.15, "MP2": 8.521, "CCSD(T)": 8.363, "ZBL": 11.33, "Kr–C": 14.26, "Molière": 19.5}, {"distance_Å": 1.3, "r²SCAN": 5.449, "LDA": 4.255, "PBE0": 5.478, "ωB97M-V": 5.621, "Hartree–Fock": 7.381, "MP2": 5.886, "CCSD(T)": 5.808, "ZBL": 8.258, "Kr–C": 10.49, "Molière": 14.42}, {"distance_Å": 1.4, "r²SCAN": 3.801, "LDA": 2.788, "PBE0": 3.848, "ωB97M-V": 3.978, "Hartree–Fock": 5.619, "MP2": 4.352, "CCSD(T)": 4.216, "ZBL": 6.092, "Kr–C": 7.797, "Molière": 10.73}, {"distance_Å": 1.5, "r²SCAN": 2.717, "LDA": 1.829, "PBE0": 2.772, "ωB97M-V": 2.888, "Hartree–Fock": 4.451, "MP2": 3.313, "CCSD(T)": 3.106, "ZBL": 4.544, "Kr–C": 5.849, "Molière": 8.028}, {"distance_Å": 1.6, "r²SCAN": 1.936, "LDA": 1.161, "PBE0": 1.996, "ωB97M-V": 2.105, "Hartree–Fock": 3.625, "MP2": 2.518, "CCSD(T)": 2.312, "ZBL": 3.423, "Kr–C": 4.421, "Molière": 6.032}, {"distance_Å": 1.8, "r²SCAN": 0.81, "LDA": 0.122, "PBE0": 0.875, "ωB97M-V": 0.99, "Hartree–Fock": 2.476, "MP2": 1.415, "CCSD(T)": 1.204, "ZBL": 1.998, "Kr–C": 2.571, "Molière": 3.445}, {"distance_Å": 2.0, "r²SCAN": 0.064, "LDA": -0.611, "PBE0": 0.122, "ωB97M-V": 0.25, "Hartree–Fock": 1.593, "MP2": 0.698, "CCSD(T)": 0.474, "ZBL": 1.205, "Kr–C": 1.522, "Molière": 1.992}, {"distance_Å": 2.2, "r²SCAN": -0.384, "LDA": -1.042, "PBE0": -0.34, "ωB97M-V": -0.201, "Hartree–Fock": 1.012, "MP2": 0.257, "CCSD(T)": 0.026, "ZBL": 0.748, "Kr–C": 0.914, "Molière": 1.163}], "closest_approach": {"about": "The turning point of a head-on collision with that energy in the centre-of-mass frame, by interpolating each method's energies.", "values": [{"energy_eV": 1, "distance_Å": {"r²SCAN": 1.76, "LDA": 1.627, "PBE0": 1.773, "ωB97M-V": 1.798, "MP2": 1.905, "CCSD(T)": 1.849, "ZBL": 2.077, "Kr–C": 2.164, "Molière": 2.257}, "formulas'_errors_in_%_of_r²SCAN's_distance": {"ZBL": 18.0, "Kr–C": 23.0, "Molière": 28.2}, "of_the_methods_but_Hartree–Fock": {"spread_in_%_of_r²SCAN's_distance": 15.8, "against_ZBL": "all stop the atoms closer together"}}, {"energy_eV": 3, "distance_Å": {"r²SCAN": 1.47, "LDA": 1.383, "PBE0": 1.476, "ωB97M-V": 1.488, "Hartree–Fock": 1.7, "MP2": 1.536, "CCSD(T)": 1.512, "ZBL": 1.648, "Kr–C": 1.742, "Molière": 1.85}, "formulas'_errors_in_%_of_r²SCAN's_distance": {"ZBL": 12.1, "Kr–C": 18.5, "Molière": 25.8}, "of_the_methods_but_Hartree–Fock": {"spread_in_%_of_r²SCAN's_distance": 10.5, "against_ZBL": "all stop the atoms closer together"}}, {"energy_eV": 10, "distance_Å": {"r²SCAN": 1.149, "LDA": 1.111, "PBE0": 1.147, "ωB97M-V": 1.147, "Hartree–Fock": 1.204, "MP2": 1.158, "CCSD(T)": 1.154, "ZBL": 1.239, "Kr–C": 1.316, "Molière": 1.424}, "formulas'_errors_in_%_of_r²SCAN's_distance": {"ZBL": 7.8, "Kr–C": 14.5, "Molière": 23.9}, "of_the_methods_but_Hartree–Fock": {"spread_in_%_of_r²SCAN's_distance": 4.1, "against_ZBL": "all stop the atoms closer together"}}, {"energy_eV": 30, "distance_Å": {"r²SCAN": 0.901, "LDA": 0.883, "PBE0": 0.897, "ωB97M-V": 0.898, "Hartree–Fock": 0.923, "MP2": 0.9, "CCSD(T)": 0.901, "ZBL": 0.918, "Kr–C": 0.975, "Molière": 1.061}, "formulas'_errors_in_%_of_r²SCAN's_distance": {"ZBL": 2.0, "Kr–C": 8.2, "Molière": 17.8}, "of_the_methods_but_Hartree–Fock": {"spread_in_%_of_r²SCAN's_distance": 2.0, "against_ZBL": "all stop the atoms closer together"}}, {"energy_eV": 100, "distance_Å": {"r²SCAN": 0.629, "LDA": 0.622, "PBE0": 0.628, "ωB97M-V": 0.628, "Hartree–Fock": 0.637, "MP2": 0.629, "CCSD(T)": 0.629, "ZBL": 0.627, "Kr–C": 0.664, "Molière": 0.707}, "formulas'_errors_in_%_of_r²SCAN's_distance": {"ZBL": -0.4, "Kr–C": 5.6, "Molière": 12.3}, "of_the_methods_but_Hartree–Fock": {"spread_in_%_of_r²SCAN's_distance": 1.1, "against_ZBL": "they disagree on the sign"}}, {"energy_eV": 300, "distance_Å": {"r²SCAN": 0.4183, "LDA": 0.4165, "PBE0": 0.418, "ωB97M-V": 0.4181, "Hartree–Fock": 0.4204, "MP2": 0.4179, "CCSD(T)": 0.4183, "ZBL": 0.4175, "Kr–C": 0.439, "Molière": 0.4464}, "formulas'_errors_in_%_of_r²SCAN's_distance": {"ZBL": -0.2, "Kr–C": 5.0, "Molière": 6.7}, "of_the_methods_but_Hartree–Fock": {"spread_in_%_of_r²SCAN's_distance": 0.4, "against_ZBL": "they disagree on the sign"}}, {"energy_eV": 1000, "distance_Å": {"r²SCAN": 0.2536, "LDA": 0.253, "PBE0": 0.2535, "ωB97M-V": 0.2536, "Hartree–Fock": 0.2542, "MP2": 0.2535, "CCSD(T)": 0.2536, "ZBL": 0.2455, "Kr–C": 0.2536, "Molière": 0.2492}, "formulas'_errors_in_%_of_r²SCAN's_distance": {"ZBL": -3.2, "Kr–C": 0.0, "Molière": -1.7}, "of_the_methods_but_Hartree–Fock": {"spread_in_%_of_r²SCAN's_distance": 0.2, "against_ZBL": "all stop the atoms farther apart"}}, {"energy_eV": 3000, "distance_Å": {"r²SCAN": 0.1385, "LDA": 0.1384, "PBE0": 0.1385, "ωB97M-V": 0.1385, "Hartree–Fock": 0.1387, "MP2": 0.1385, "CCSD(T)": 0.1385, "ZBL": 0.1355, "Kr–C": 0.1387, "Molière": 0.1351}, "formulas'_errors_in_%_of_r²SCAN's_distance": {"ZBL": -2.1, "Kr–C": 0.1, "Molière": -2.5}, "of_the_methods_but_Hartree–Fock": {"spread_in_%_of_r²SCAN's_distance": 0.1, "against_ZBL": "all stop the atoms farther apart"}}]}, "momentum_transfer_cross_section": {"about": "The classical scattering integral of 1 − cos θ over the impact area, at that energy in the centre-of-mass frame, by our own quadrature. A calculated curve counts only where it's positive, so the pair's attraction is left out. The nuclear stopping is the energy that the moving atom loses to one at rest, integrated over the impact area, and so is that area times half its loss in a head-on collision. It's for the elements' mean masses, and leaves out electronic stopping.", "values": [{"energy_eV": 100, "area_Å²": {"r²SCAN": 1.61, "LDA": 1.57, "PBE0": 1.6, "ωB97M-V": 1.6, "MP2": 1.6, "CCSD(T)": 1.61, "ZBL": 1.6, "Kr–C": 1.8, "Molière": 2.1}, "formulas'_errors_in_%_of_r²SCAN's_area": {"ZBL": -0.6, "Kr–C": 11.9, "Molière": 30.4}, "nuclear_stopping": {"Li on Ti": {"energy_in_the_laboratory_eV": 114, "eV_Å²": {"r²SCAN": 40.7, "ZBL": 40.5}}, "Ti on Li": {"energy_in_the_laboratory_eV": 790, "eV_Å²": {"r²SCAN": 281.0, "ZBL": 279.0}}}}, {"energy_eV": 300, "area_Å²": {"r²SCAN": 0.752, "LDA": 0.743, "PBE0": 0.75, "ωB97M-V": 0.751, "MP2": 0.75, "CCSD(T)": 0.752, "ZBL": 0.748, "Kr–C": 0.835, "Molière": 0.907}, "formulas'_errors_in_%_of_r²SCAN's_area": {"ZBL": -0.5, "Kr–C": 11.1, "Molière": 20.6}, "nuclear_stopping": {"Li on Ti": {"energy_in_the_laboratory_eV": 343, "eV_Å²": {"r²SCAN": 57.1, "ZBL": 56.9}}, "Ti on Li": {"energy_in_the_laboratory_eV": 2369, "eV_Å²": {"r²SCAN": 394.0, "ZBL": 392.0}}}}, {"energy_eV": 1000, "area_Å²": {"r²SCAN": 0.294, "LDA": 0.292, "PBE0": 0.293, "ωB97M-V": 0.294, "MP2": 0.293, "CCSD(T)": 0.294, "ZBL": 0.282, "Kr–C": 0.307, "Molière": 0.306}, "formulas'_errors_in_%_of_r²SCAN's_area": {"ZBL": -3.8, "Kr–C": 4.6, "Molière": 4.3}, "nuclear_stopping": {"Li on Ti": {"energy_in_the_laboratory_eV": 1145, "eV_Å²": {"r²SCAN": 74.4, "ZBL": 71.5}}, "Ti on Li": {"energy_in_the_laboratory_eV": 7897, "eV_Å²": {"r²SCAN": 513.0, "ZBL": 493.0}}}}, {"energy_eV": 3000, "area_Å²": {"r²SCAN": 0.103, "LDA": 0.103, "PBE0": 0.103, "ωB97M-V": 0.103, "MP2": 0.103, "CCSD(T)": 0.103, "ZBL": 0.0974, "Kr–C": 0.103, "Molière": 0.0991}, "formulas'_errors_in_%_of_r²SCAN's_area": {"ZBL": -5.6, "Kr–C": 0.0, "Molière": -3.9}, "nuclear_stopping": {"Li on Ti": {"energy_in_the_laboratory_eV": 3435, "eV_Å²": {"r²SCAN": 78.3, "ZBL": 74.0}}, "Ti on Li": {"energy_in_the_laboratory_eV": 23692, "eV_Å²": {"r²SCAN": 540.0, "ZBL": 510.0}}}}]}, "electronic_states": {"about": "In r²SCAN. The screening is the energy as a share of the bare nuclei's repulsion. The spin is the excess of electrons with one spin over those with the other, or 2S. Where S² is well over S(S + 1), the determinant mixes several spin states, and its spin needn't be the true ground state's. Other methods' spins are given where their lowest configuration's differs. A dipole is positive if the second atom's end is. The next configuration's energy is over the lowest's, and is given only where one that was run lies within 1 eV. It has to differ in its numbers of σ, π, δ or φ electrons, or of doubly filled orbitals.", "values": [{"distance_Å": 0.07, "screening": 0.622, "electrons": "13 σ, 10 π, 2 δ", "spin": 5, "S²": 8.76, "highest_filled_level_eV": -3.44, "dipole_D": 1.28, "next_configuration_eV": 0.98, "starts_tried": 18}, {"distance_Å": 0.1, "screening": 0.527, "electrons": "13 σ, 10 π, 2 δ", "spin": 5, "S²": 8.75, "highest_filled_level_eV": -3.75, "dipole_D": 1.44, "starts_tried": 17}, {"distance_Å": 0.125, "screening": 0.465, "electrons": "13 σ, 10 π, 2 δ", "spin": 5, "S²": 8.75, "highest_filled_level_eV": -3.19, "dipole_D": 1.39, "spin_in_other_methods": {"LDA": 1, "MP2": 1, "CCSD(T)": 1}, "next_configuration_eV": 0.49, "starts_tried": 17}, {"distance_Å": 0.15, "screening": 0.415, "electrons": "13 σ, 12 π", "spin": 1, "S²": 0.75, "highest_filled_level_eV": -3.73, "dipole_D": 0.64, "spin_in_other_methods": {"Hartree–Fock": 5}, "next_configuration_eV": 0.29, "starts_tried": 20}, {"distance_Å": 0.2, "screening": 0.336, "electrons": "13 σ, 12 π", "spin": 1, "S²": 0.75, "highest_filled_level_eV": -3.96, "dipole_D": 0.38, "starts_tried": 15}, {"distance_Å": 0.25, "screening": 0.271, "electrons": "13 σ, 12 π", "spin": 1, "S²": 0.75, "highest_filled_level_eV": -3.89, "dipole_D": 0.28, "starts_tried": 14}, {"distance_Å": 0.3, "screening": 0.217, "electrons": "13 σ, 12 π", "spin": 1, "S²": 0.75, "highest_filled_level_eV": -3.83, "dipole_D": 0.25, "starts_tried": 12}, {"distance_Å": 0.35, "screening": 0.175, "electrons": "13 σ, 12 π", "spin": 1, "S²": 0.75, "highest_filled_level_eV": -3.84, "dipole_D": 0.25, "starts_tried": 12}, {"distance_Å": 0.4, "screening": 0.142, "electrons": "13 σ, 12 π", "spin": 1, "S²": 0.75, "highest_filled_level_eV": -3.95, "dipole_D": 0.26, "starts_tried": 14}, {"distance_Å": 0.45, "screening": 0.117, "electrons": "13 σ, 12 π", "spin": 1, "S²": 0.76, "highest_filled_level_eV": -3.91, "dipole_D": 0.26, "starts_tried": 14}, {"distance_Å": 0.5, "screening": 0.0982, "electrons": "13 σ, 12 π", "spin": 1, "S²": 0.76, "highest_filled_level_eV": -3.48, "dipole_D": 0.28, "next_configuration_eV": 0.66, "starts_tried": 14}, {"distance_Å": 0.6, "screening": 0.0721, "electrons": "14 σ, 11 π", "spin": 1, "S²": 0.76, "highest_filled_level_eV": -4.77, "dipole_D": 2.84, "next_configuration_eV": 0.48, "starts_tried": 14}, {"distance_Å": 0.7, "screening": 0.0538, "electrons": "14 σ, 11 π", "spin": 1, "S²": 0.76, "highest_filled_level_eV": -4.71, "dipole_D": 3.12, "next_configuration_eV": 0.83, "starts_tried": 14}, {"distance_Å": 0.8, "screening": 0.0396, "electrons": "14 σ, 11 π", "spin": 1, "S²": 0.76, "highest_filled_level_eV": -4.33, "dipole_D": 3.13, "next_configuration_eV": 0.77, "starts_tried": 15}, {"distance_Å": 0.9, "screening": 0.0285, "electrons": "14 σ, 11 π", "spin": 1, "S²": 0.76, "highest_filled_level_eV": -4.12, "dipole_D": 2.9, "next_configuration_eV": 0.37, "starts_tried": 15}, {"distance_Å": 1.0, "screening": 0.0203, "electrons": "14 σ, 11 π", "spin": 1, "S²": 0.78, "highest_filled_level_eV": -4.02, "dipole_D": 2.51, "spin_in_other_methods": {"Hartree–Fock": 3}, "next_configuration_eV": 0.06, "starts_tried": 19}, {"distance_Å": 1.1, "screening": 0.0143, "electrons": "14 σ, 10 π, 1 δ", "spin": 3, "S²": 3.78, "highest_filled_level_eV": -3.65, "dipole_D": 2.16, "spin_in_other_methods": {"LDA": 1, "PBE0": 1, "ωB97M-V": 1, "MP2": 1, "CCSD(T)": 1}, "next_configuration_eV": 0.16, "starts_tried": 20}, {"distance_Å": 1.2, "screening": 0.0102, "electrons": "14 σ, 10 π, 1 δ", "spin": 3, "S²": 3.79, "highest_filled_level_eV": -3.8, "dipole_D": 1.56, "spin_in_other_methods": {"LDA": 1, "ωB97M-V": 1, "MP2": 1, "CCSD(T)": 1}, "next_configuration_eV": 0.33, "starts_tried": 23}, {"distance_Å": 1.3, "screening": 0.00745, "electrons": "14 σ, 10 π, 1 δ", "spin": 3, "S²": 3.79, "highest_filled_level_eV": -3.76, "dipole_D": 0.93, "spin_in_other_methods": {"LDA": 1, "ωB97M-V": 1, "MP2": 1, "CCSD(T)": 1}, "next_configuration_eV": 0.45, "starts_tried": 18}, {"distance_Å": 1.4, "screening": 0.0056, "electrons": "14 σ, 10 π, 1 δ", "spin": 3, "S²": 3.8, "highest_filled_level_eV": -3.73, "dipole_D": 0.32, "spin_in_other_methods": {"MP2": 1}, "next_configuration_eV": 0.28, "starts_tried": 22}, {"distance_Å": 1.5, "screening": 0.00429, "electrons": "14 σ, 10 π, 1 δ", "spin": 3, "S²": 3.8, "highest_filled_level_eV": -3.71, "dipole_D": -0.31, "next_configuration_eV": 0.14, "starts_tried": 22}, {"distance_Å": 1.6, "screening": 0.00326, "electrons": "14 σ, 10 π, 1 δ", "spin": 3, "S²": 3.81, "highest_filled_level_eV": -3.69, "dipole_D": -0.88, "next_configuration_eV": 0.07, "starts_tried": 21}, {"distance_Å": 1.8, "screening": 0.00153, "electrons": "14 σ, 10 π, 1 δ", "spin": 3, "S²": 3.85, "highest_filled_level_eV": -3.61, "dipole_D": -1.7, "next_configuration_eV": 0.15, "starts_tried": 23}, {"distance_Å": 2.0, "screening": 0.000136, "electrons": "14 σ, 10 π, 1 δ", "spin": 3, "S²": 3.86, "highest_filled_level_eV": -3.39, "dipole_D": -2.04, "next_configuration_eV": 0.29, "starts_tried": 22}, {"distance_Å": 2.2, "screening": -0.000888, "electrons": "14 σ, 10 π, 1 δ", "spin": 3, "S²": 3.84, "highest_filled_level_eV": -3.1, "dipole_D": -2.07, "next_configuration_eV": 0.15, "starts_tried": 22}]}, "convergence_with_the_basis": [{"distance_Å": 0.15, "r²SCAN_eV": {"double_zeta": 2635.2, "triple_zeta": 2630.9, "quadruple_zeta": 2630.1}, "triple_over_quadruple_in_%": 0.0}, {"distance_Å": 0.4, "r²SCAN_eV": {"double_zeta": 338.8, "triple_zeta": 337.2, "quadruple_zeta": 337.1}, "triple_over_quadruple_in_%": 0.0}, {"distance_Å": 0.9, "r²SCAN_eV": {"double_zeta": 30.26, "triple_zeta": 30.07, "quadruple_zeta": 30.06}, "triple_over_quadruple_in_%": 0.1}, {"distance_Å": 1.5, "r²SCAN_eV": {"double_zeta": 2.713, "triple_zeta": 2.717, "quadruple_zeta": 2.72}, "triple_over_quadruple_in_%": -0.1}], "against_VASP": {"about": "How close VASP's PAW files can come. These are other runs than those above: r²SCAN without spin and with Fermi smearing of 0.3 eV, for the pair and its atoms, so that both codes treat spin and occupations alike. The values are free energies. VASP had its PBE-made files, a cubic box of 11 Å and the stated cutoff. Its error is against PySCF with all electrons, and includes those of its frozen cores, its overlapping spheres, its cutoff and its box, and that of PySCF's basis. The box's reached 3.5% in tests with Cs, at 3 eV. VASP's error is given as a percentage only where the all-electron repulsion is over 3 eV. A null is a run that didn't converge or finish, as VASP's may not where its spheres overlap far.", "values": [{"distance_Å": 0.45, "all_electrons_eV": 246.3, "VASP_eV": {"Li and Ti at 400 eV": 52.77, "Li_sv and Ti_pv at 500 eV": 251.0, "Li_AE_GW and Ti_sv_GW at 900 eV": 341.9}, "error_in_%": {"Li and Ti at 400 eV": -78.6, "Li_sv and Ti_pv at 500 eV": 1.9, "Li_AE_GW and Ti_sv_GW at 900 eV": 38.8}}, {"distance_Å": 0.5, "all_electrons_eV": 185.7, "VASP_eV": {"Li and Ti at 400 eV": 41.8, "Li_sv and Ti_pv at 500 eV": 182.6, "Li_AE_GW and Ti_sv_GW at 900 eV": 257.5}, "error_in_%": {"Li and Ti at 400 eV": -77.5, "Li_sv and Ti_pv at 500 eV": -1.7, "Li_AE_GW and Ti_sv_GW at 900 eV": 38.7}}, {"distance_Å": 0.6, "all_electrons_eV": 113.1, "VASP_eV": {"Li and Ti at 400 eV": 26.51, "Li_sv and Ti_pv at 500 eV": 92.11, "Li_AE_GW and Ti_sv_GW at 900 eV": 146.5}, "error_in_%": {"Li and Ti at 400 eV": -76.6, "Li_sv and Ti_pv at 500 eV": -18.5, "Li_AE_GW and Ti_sv_GW at 900 eV": 29.5}}, {"distance_Å": 0.7, "all_electrons_eV": 72.09, "VASP_eV": {"Li and Ti at 400 eV": 16.98, "Li_sv and Ti_pv at 500 eV": 35.53, "Li_AE_GW and Ti_sv_GW at 900 eV": 83.4}, "error_in_%": {"Li and Ti at 400 eV": -76.5, "Li_sv and Ti_pv at 500 eV": -50.7, "Li_AE_GW and Ti_sv_GW at 900 eV": 15.7}}, {"distance_Å": 0.8, "all_electrons_eV": 46.05, "VASP_eV": {"Li and Ti at 400 eV": 11.06, "Li_sv and Ti_pv at 500 eV": 1.508, "Li_AE_GW and Ti_sv_GW at 900 eV": 48.6}, "error_in_%": {"Li and Ti at 400 eV": -76.0, "Li_sv and Ti_pv at 500 eV": -96.7, "Li_AE_GW and Ti_sv_GW at 900 eV": 5.5}}, {"distance_Å": 0.9, "all_electrons_eV": 29.07, "VASP_eV": {"Li and Ti at 400 eV": 7.51, "Li_sv and Ti_pv at 500 eV": -5.15, "Li_AE_GW and Ti_sv_GW at 900 eV": 29.64}, "error_in_%": {"Li and Ti at 400 eV": -74.2, "Li_sv and Ti_pv at 500 eV": -117.7, "Li_AE_GW and Ti_sv_GW at 900 eV": 1.9}}, {"distance_Å": 1.0, "all_electrons_eV": 18.23, "VASP_eV": {"Li and Ti at 400 eV": 5.443, "Li_sv and Ti_pv at 500 eV": 3.637, "Li_AE_GW and Ti_sv_GW at 900 eV": 18.49}, "error_in_%": {"Li and Ti at 400 eV": -70.1, "Li_sv and Ti_pv at 500 eV": -80.0, "Li_AE_GW and Ti_sv_GW at 900 eV": 1.4}}, {"distance_Å": 1.1, "all_electrons_eV": 11.49, "VASP_eV": {"Li and Ti at 400 eV": 4.212, "Li_sv and Ti_pv at 500 eV": 8.256, "Li_AE_GW and Ti_sv_GW at 900 eV": 11.64}, "error_in_%": {"Li and Ti at 400 eV": -63.3, "Li_sv and Ti_pv at 500 eV": -28.1, "Li_AE_GW and Ti_sv_GW at 900 eV": 1.3}}, {"distance_Å": 1.2, "all_electrons_eV": 7.363, "VASP_eV": {"Li and Ti at 400 eV": 3.38, "Li_sv and Ti_pv at 500 eV": 7.219, "Li_AE_GW and Ti_sv_GW at 900 eV": 7.462}, "error_in_%": {"Li and Ti at 400 eV": -54.1, "Li_sv and Ti_pv at 500 eV": -2.0, "Li_AE_GW and Ti_sv_GW at 900 eV": 1.3}}, {"distance_Å": 1.3, "all_electrons_eV": 4.848, "VASP_eV": {"Li and Ti at 400 eV": 2.732, "Li_sv and Ti_pv at 500 eV": 5.142, "Li_AE_GW and Ti_sv_GW at 900 eV": 4.924}, "error_in_%": {"Li and Ti at 400 eV": -43.6, "Li_sv and Ti_pv at 500 eV": 6.1, "Li_AE_GW and Ti_sv_GW at 900 eV": 1.6}}, {"distance_Å": 1.4, "all_electrons_eV": 3.292, "VASP_eV": {"Li and Ti at 400 eV": 2.189, "Li_sv and Ti_pv at 500 eV": 3.469, "Li_AE_GW and Ti_sv_GW at 900 eV": 3.351}, "error_in_%": {"Li and Ti at 400 eV": -33.5, "Li_sv and Ti_pv at 500 eV": 5.4, "Li_AE_GW and Ti_sv_GW at 900 eV": 1.8}}, {"distance_Å": 1.5, "all_electrons_eV": 2.289, "VASP_eV": {"Li and Ti at 400 eV": 1.717, "Li_sv and Ti_pv at 500 eV": 2.348, "Li_AE_GW and Ti_sv_GW at 900 eV": 2.331}}, {"distance_Å": 1.6, "all_electrons_eV": 1.591, "VASP_eV": {"Li and Ti at 400 eV": 1.292, "Li_sv and Ti_pv at 500 eV": 1.609, "Li_AE_GW and Ti_sv_GW at 900 eV": 1.621}}]}, "run_times": ["a free atom's levels in PySCF, in r²SCAN and then Hartree–Fock, to choose its frozen core, 2 runs (1 atoms): 3 to 5 s each on 16 vCPUs (AMD EPYC).", "all-electron runs of a free atom in PySCF: a search of its configurations in r²SCAN, and then LDA, PBE0, ωB97M-V, Hartree–Fock, MP2 and CCSD(T), 2 runs (1 atoms): 7 to 155 s each on 16 vCPUs (AMD EPYC).", "all-electron runs of the pair at each distance in PySCF: a search of its configurations in r²SCAN, and then LDA, PBE0, ωB97M-V, Hartree–Fock, MP2 and CCSD(T) (2 atoms): 2,661 s on 16 vCPUs (AMD EPYC).", "a search of the pair's configurations, in all-electron Hartree–Fock in PySCF (2 atoms): 382 s on 16 vCPUs (AMD EPYC).", "all-electron runs of a free atom in PySCF, from each high-spin filling of its s and d orbitals: r²SCAN, LDA, PBE0, ωB97M-V, Hartree–Fock, MP2 and CCSD(T) (1 atoms): 157 s on 16 vCPUs (AMD EPYC).", "all-electron r²SCAN single points without spin in PySCF, of the pair and its atoms (2 atoms): 47 s on 16 vCPUs (AMD EPYC)."]}